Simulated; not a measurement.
{"formula": "PbO", "space_group": "Cmcm", "property": "spin–orbit splittings at the band edges", "method": {"name": "r²SCAN with spin–orbit coupling", "program": "dft", "known_error": "In our tests on 11 semiconductors with no atom heavier than tellurium, r²SCAN's split-off energies were typically 5% under the measured ones (in Carrier and Wei, arXiv:cond-mat/0403409), while its gaps are usually too narrow, and its spin splittings have had only one test against measurement (Sakano et al., arXiv:1205.3005)."}, "notes": ["The bands, and so the gap, were made self-consistent with spin–orbit coupling, with no atom moved.", "The crystal has an inversion, which with time reversal keeps every level twofold, so no band's spins are split.", "Coordinates of k are in the reciprocal axes of the conventional cell.", "The remaining notes are on the crystal's structure and ground state.", "The gap in r²SCAN+rVV10 is typically 20 to 30% too narrow, by our tests.", "With spin–orbit coupling a gap in r²SCAN+rVV10 is usually too narrow, so it needn't be nearer the real one than the gap without."], "caution": "The crystal's structure or ground state is in some doubt; see the notes after the results.", "structure": {"cell": {"a": 3.471, "b": 12.591, "c": 3.497}, "sites": [["Pb", "4c", 0, 0.14, 0.25], ["O", "4c", 0, 0.3162, 0.25]], "relaxed_in": "r²SCAN+rVV10", "starting_structure": "a calculated one from the Open Quantum Materials Database"}, "values": {"r²SCAN_gap_without_the_coupling_eV": 1.7, "r²SCAN_gap_with_the_coupling_eV": 1.58, "valence_top_at": "near k = (0.44, 0.98, 0)", "conduction_bottom_at": "near k = (0.43, 0.01, 0)", "valence_spin_splitting_meV": 0, "valence_spin_splitting_coefficient_α_eV_Å": 0, "conduction_spin_splitting_meV": 0, "conduction_spin_splitting_coefficient_α_eV_Å": 0}, "measured": ["Measured on PbO (phase not stated): band gap 1.9 eV (298 K).", "Measured on PbO (α-PbO litharge, tetragonal, P4/nmm): band gap 1.92 eV.", "Measured on PbO (phase not stated): band gap 2.8 eV."], "ground_state": {"method": "r²SCAN+rVV10", "program": "dft", "energy_above_hull_meV_per_atom": 53, "magnetic_order": "none"}, "notes_on_the_results": {"notes": ["Without the coupling, neither edge is a threefold level that lies clear of the other bands, so no split-off energy is given.", "The remaining notes are on the crystal's structure and ground state.", "The crystal lies 53 meV per atom above another structure of this formula, a measured one (COD 9012701) in space group P4/nmm."]}, "run_times": {"this_property": ["r²SCAN single point, 2 runs (4 atoms): 5 s (160 k-points) and 7 s (540 k-points) on 4 vCPUs (AMD EPYC).", "r²SCAN single point with band energies, 4 runs (4 atoms, 160 k-points): from 5 s (bands at 35 k-points) to 8 s (bands at 33 k-points) on 4 vCPUs (AMD EPYC), summing to 26 s.", "r²SCAN+SOC single point with band energies (4 atoms, 160 k-points, with a search for the band edges over many further k-points): 5 s on 16 vCPUs (AMD EPYC).", "Together these used 3.9 vCPU-minutes."]}}